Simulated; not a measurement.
{"formula": "ZnInGaO4", "space_group": "R3m", "property": "point defect", "of": {"defect": "V on Zn's site"}, "method": {"name": "HSE06 supercell at one k-point, with the atoms relaxed from where r²SCAN left them after a search in PBEsol, and corrected for its size, with r²SCAN's changes of energy in a larger supercell of 175 atoms", "program": "VASP 6.6.1, with our DFT code for the band gap and the permittivities, and pydefect 0.10.1 for the correction", "known_error": "Twelve levels of V to Ni in five semiconductors, none an oxide or halide, lay 0.2 eV too near the valence band on average and up to 0.75; those tests had no larger supercell and no relaxation in the hybrid. This method failed a later check on 3d metals on a host atom's site, though it would have passed without the cases in Ge. It missed 10 of 29 measured levels, and we allowed at most a fifth. With each missed one put at a band edge, it was off by 22% of the gap on average, and a guess of mid-gap by 22%. That leaves out 16 more, which it hadn't settled or hadn't been run for. Of the 14 in hosts other than Ge it missed 1, and was off by 9%, against that guess's 22%."}, "notes": ["Charges from +3 to +1 were calculated, in a supercell of 63 atoms whose images lie 9.9 Å apart. There, at one mean-value k-point, away from Γ, VASP relaxed 15 defect structures with PBEsol, and then, with r²SCAN, the best at each charge that the defect held. A relaxation stops, often at its first step in the second functional, once it is predicted to gain under 4 meV more in the first or 8 meV in the second, and that gain is counted. One that runs out of steps may have up to 50 meV left. The size correction (after Kumagai and Oba) uses a static permittivity of 9.4 to 13.0 by axis.", "Where V has a partly filled d or f shell, its levels are less sure, since its starting structures and spins come from semilocal functionals, and a hybrid too can misplace such a shell.", "Only the nearest neighbours are listed, so longer bonds may be left out.", "The remaining notes are on the crystal's structure and ground state.", "The gap of an oxide of Zn, Cd, In or tetravalent Sn in r²SCAN is often half the real one."], "caution": "Some of these results are doubtful; see the notes after them.", "values": {"host_band_gap_eV": 3.03, "stable_charges": [3, 2, 1, 0], "further_charges_may_be_stable": true, "transition_levels": [{"charges": "+3/+2", "above_valence_band_eV": 1.43, "below_conduction_band_eV": 1.6}, {"charges": "+2/+1", "above_valence_band_eV": 1.94, "below_conduction_band_eV": 1.09}, {"charges": "+1/0", "above_valence_band_eV": null, "below_conduction_band_eV": null}], "capture_of_a_carrier": {"charge_before": 3, "captures": "electron", "zero_phonon_line_eV": 1.6, "relaxation_energy_eV": 1.08, "mean_phonon_energy_meV": 88, "huang_rhys_factor": 12.3, "classical_barrier_to_nonradiative_capture_eV": 0.06, "emission_peak_if_radiative_eV": null, "emission_width_at_300_K_eV": null}}, "structure": {"cell": {"a": 3.311, "c": 25.764}, "sites": [["Zn", "3a", 0, 0, 0], ["In", "3a", 0, 0, 0.2157], ["Ga", "3a", 0, 0, 0.4316], ["O", "3a", 0, 0, 0.0977], ["O", "3a", 0, 0, 0.3553], ["O", "3a", 0, 0, 0.5074], ["O", "3a", 0, 0, 0.9235]], "relaxed_in": "r²SCAN", "starting_structure": "a calculated one from the Materials Project"}, "ground_state": {"method": "r²SCAN", "program": "our DFT code", "energy_above_hull_meV_per_atom": 22, "magnetic_order": "none"}, "notes_on_the_results": {"notes": ["VASP then relaxed the perfect cell and three of the defect's structures in HSE06, on the same lattice. The perfect cell's atoms moved by up to 0.02 Å, which gained 0.02 eV, and the defect's structures were given the same moves beforehand. The valence-band top is the perfect cell's highest level, moved by r²SCAN's step from its k-point to the true top. The gap of 3.03 eV is HSE06's by our DFT code on r²SCAN's structure, plus the 0.02 eV by which relaxing widened it at the cell's k-point.", "With r²SCAN, VASP also relaxed the states that are stable or nearly so in a larger supercell, of 175 atoms whose images lie 12.8 Å apart, and corrected them likewise. That changed their energies by −0.21 eV at +3, −0.06 eV at +2 and −0.03 eV at +1. HSE06 wasn't run in that cell, and its energies at those charges are given the same changes. A still larger cell might move a level by up to as much again, either way.", "As the Fermi level rises through the gap, the defect's charge goes from +3 to +2, then +1, then 0. (+3/+2) lies 1.43 eV above the valence-band top and 1.60 eV below the conduction-band bottom. (+2/+1) lies 1.94 eV above the valence-band top and 1.09 eV below the conduction-band bottom. (+1/0) isn't settled: at a charge of 0, a further electron may well be held like the one before it, but this method can't show by how much. It isn't known whether the defect can turn negative.", "Counting from the valence-band top, the study from r²SCAN's energies, in HSE06's gap of 3.01 eV on r²SCAN's structure, has (+3/+2) at 1.84 eV; (+2/+1) at 2.29 eV; (+1/0) not settled.", "At a charge of +3, it has 4 O at 1.73 Å, where Zn had 4 O at 1.99 Å. At a charge of +2, with one unpaired electron and 92% of the atoms' spin on one V, it has 4 O at 1.78 to 1.88 Å, where Zn had 4 O at 1.99 Å. At a charge of +1, with two unpaired electrons and 96% of the atoms' spin on one V, it has 5 O at 1.92 to 2.21 Å, where Zn had 4 O at 1.99 Å.", "The defect's own relaxation in HSE06 gained 0.07 eV at +3, 0.04 eV at +2 and 0.03 eV at +1.", "At a charge of +3 the defect can capture an electron from the conduction-band bottom, which frees 1.60 eV. The atoms then move, by 2.7 amu^½ Å in mass-weighted distance, and give 1.08 eV to phonons, so the emission peaks at 0.52 eV. Of that relaxation, 0.24 eV is the correction for the cell's size, mostly for the ions' polarisation beyond it. The motion and its forces are only those within the cell. By the forces that set off that motion, the phonons' mean energy is 88 meV, and so the Huang–Rhys factor is 12. That makes the band 0.73 eV wide at half its height in the cold, and 0.75 eV at 300 K. The two states' parabolas cross 0.06 eV up, which is the classical barrier to capture without light. Any error in HSE06's gap passes into these energies. Stiff modes rule the phonons' mean energy, so the Huang–Rhys factor is a lower bound. This isn't the light of a transition within V's own d or f shells, which wasn't calculated. By these energies so much of what the capture frees goes to phonons that it would hardly give light, so its peak and width are only for information. In our one test, HSE06 put the emission of C in GaN 0.6 eV too low.", "HSE06 often makes so wide a gap too narrow, by a few tenths of an eV or, in the widest, by over 2 eV, so levels may lie further from one edge or both than is given, and one just inside the true gap may be missed.", "The functionals r²SCAN and HSE06 agree that this defect can turn positive (a donor level), and that it is stable at a charge of +3, +2, +1 and 0. A level counts here however deep it is, and needn't dope the crystal. Further charges may be stable in each. Of the levels that can be compared, (+3/+2) differs most: r²SCAN and HSE06 put it 61% and 47% of the way up their gaps, and differ by 14% of the gap. Levels that aren't settled in r²SCAN or HSE06 are left out of this comparison, and the functionals may differ more on those. These results aren't independent: the hybrid starts from r²SCAN's structures and spins and tries no other charge, and r²SCAN takes HSE06's band edges. The defect wasn't calculated in DD-RSH-CAM.", "Across a series of dopants on Zn's site in this crystal, r²SCAN, HSE06 and DD-RSH-CAM mostly agree on the trend of the levels that all three give as values. Among 15 dopants, 74 pairs of those levels have the same charges and lie at least 5% of the gap apart in some functional, and all three put 62 of these pairs in the same order. That leaves out any level that one of them doesn't settle, on which they may agree less. On whether a dopant can turn positive, negative, both or neither anywhere in the gap, they agree for 13 of the 15 whose stable charges all three give."]}, "run_times": {"this_property": ["Our DFT code, r²SCAN single point (7 atoms, 121 k-points): 4 s on 4 vCPUs (AMD EPYC).", "Our DFT code, HSE06 single point with band energies (7 atoms, 121 k-points, bands at 3 k-points): 31 s on 16 vCPUs (AMD EPYC).", "Our DFT code, r²SCAN single point with band energies (7 atoms, 432 k-points, bands at 4 k-points): 5 s on 4 vCPUs (AMD EPYC).", "Our DFT code, r²SCAN DFPT Γ-point phonons, permittivity and Born charges with their ground state (7 atoms, 256 k-points, further k-points of its own for the field's response): 15 s on 16 vCPUs (AMD EPYC).", "pydefect, finite-size charge corrections, 26 runs: 1 to 3 s each on 4 vCPUs, summing to 57 s.", "Its runs, timed or not, include those on the perfect crystal, and the semilocal search for the defect's structures."]}}